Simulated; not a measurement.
{"material": "Cmc2₁ MoP₂(111) on R32 Ni₃S₂(10-11)", "family": "joints between two conductors", "design": {"substrate": "Ni3S2", "film": "MoP2", "fit": 1}, "method": "One abrupt interface between two stoichiometric slabs in vacuum, at 0 K, with the film strained to the substrate. Indices are on the axes of each space group's standard setting. Each crystal was relaxed beforehand in r²SCAN+rVV10 in VASP. The learned potential PET-MAD ranked its faces and endings, and with D3 chose the arrangement, and but for magnetic metals and some other magnets set the film's thinning and inner displacements and each slab's far face, which DFT holds as they are. r²SCAN+rVV10 in our DFT code (PAW, 480 eV, dipole correction) relaxed up to 6 Å on each side of the interface, and the same atoms of each slab alone, for up to three pairs of endings. The values are those of the pair with the highest work of separation less the cost of its two cuts, which is the potential's less what the bare slabs gain in DFT.", "check_against_measurements": {"summary": "The works were compared with published values for 30 pairs. The 6 pairs of solid elements, whose values rest on estimated surface energies, were 0.27 J/m² off (root mean square), but the 24 of a metal on a carbide, nitride or boride, mostly measured as liquid drops and then raised by 28% (the median by which the solid metals' calculated surface energies exceed their liquids' measured surface tensions), were 1.3 J/m² too high on average, and their differences hardly beat predicting none (1.15 against 1.26 J/m²). The work functions of 41 faces, nearly all of elements, were 0.31 eV off, and 0.11 eV too low on average. Works between other compounds, and the distance, are unchecked. About a fifth of the library was added after this comparison: most of its magnets, ordered alloys and semimetals, every crystal of over 24 atoms, and those with Pr, Nd or a noble gas.", "properties": {"work of separation": {"bar": "missed, with an error in a change of 1.18 J/m², against a bar of 0.45 and 1.44 for predicting no change", "least_change_taken_as_resolved": "1.45 J/m²"}, "contact potential": {"bar": "missed, with an error in a change of 0.41 eV, against a bar of 0.30 and 0.82 for predicting no change", "least_change_taken_as_resolved": "0.45 eV"}}}, "warnings": ["Nothing tests how far the two crystals would react in time, or whether this interface could be grown. Other faces, endings or oxygen contents can give very different values."], "caution": "Some of these results are doubtful; see the notes after them.", "substrate": {"formula": "Ni3S2", "space_group": "R32", "lattice_lengths_A": [5.659, 5.659, 7.032], "face": "(10-11)", "cells_in_the_ending": 1, "outer_planes_before_relaxing": "NiS, Ni at 1.0 Å, NiS at 2.0 Å", "on_the_relaxed_bare_face": "each element's outermost atom lies at a depth of 0.0 Å for S and 0.1 Å for Ni", "bare_work_function_eV": 4.71}, "film": {"formula": "MoP2", "space_group": "Cmc2_1", "lattice_lengths_A": [3.156, 11.183, 4.99], "face": "(111)", "cells_in_the_ending": 1, "outer_planes_before_relaxing": "MoP₂, P at 0.5 Å, Mo at 1.0 Å, P at 1.4 Å", "on_the_relaxed_bare_face": "each element's outermost atom lies at a depth of 0.0 Å for P and 0.3 Å for Mo", "note": "The lattice lengths are the unstrained crystal's, and the bare levels the strained film's.", "bare_work_function_eV": 4.87}, "fit": "4 cells of MoP₂(111) on 9 of Ni₃S₂(10-11), with [1-10] along [1-10-1], in 145.5 Å² and 255 atoms; the film is strained by +4.1% and +3.0% in the plane and −1.3% along its normal", "values": {"work_of_separation_J_per_m2": 1.58, "shortest_distance_across_A": 2.11, "contact_potential_eV": 0.16}, "standard_errors": {}, "definitions": {"work_of_separation_J_per_m2": "The energy to part the interface into two relaxed slabs, with the film still strained.", "shortest_distance_across_A": "The shortest distance between an atom of the substrate and one of the film.", "contact_potential_eV": "The film's work function less the substrate's, on the bare faces that join."}, "search": ["the learned potential PET-MAD, with D3's dispersion, relaxed 32 placings, and has a work of separation of 1.71 J/m² for this one", "Ni₃S₂ ends, before relaxing and in one cell of its face, in NiS, Ni at 1.0 Å, NiS at 2.0 Å", "MoP₂ ends, before relaxing and in one cell of its face, in MoP₂, P at 0.5 Å, Mo at 1.0 Å, P at 1.4 Å"], "other_endings": [], "bonding": "shortest distance across 2.11 Å (P–Ni, the film's atom first); contacts within 1.17 times their covalent radii and 0.7 Å of both atoms' shortest: P–Ni 8.2 per nm² at 2.11–2.43 Å, P–S 0.7 per nm² at 2.20 Å, Mo–S 2.7 per nm² at 2.37–2.75 Å, Mo–Ni 4.8 per nm² at 2.67–2.93 Å", "structure": {"cell_A": [[-12.064, 0.0, 0.0], [-4.138, -12.064, 0.0], [0.0, 0.0, 38.4]], "symbols": "Ni S Ni S Ni Ni S Ni S Ni Ni S Ni S Ni Ni S Ni S Ni Ni S Ni S Ni Ni S Ni S Ni Ni S Ni S Ni Ni S Ni S Ni Ni S Ni S Ni Ni S Ni S Ni Ni S Ni S Ni Ni S Ni S Ni Ni S Ni S Ni Ni S Ni S Ni Ni S Ni S Ni Ni S Ni S Ni Ni S Ni S Ni Ni S Ni S Ni Ni S Ni S Ni Ni S Ni S Ni Ni S Ni S Ni Ni S Ni S Ni Ni S Ni S Ni Ni S Ni S Ni Ni S Ni S Ni Ni S Ni S Ni Ni S Ni S Ni P Mo P P Mo P P Mo P P Mo P P Mo P P Mo P P Mo P P Mo P P Mo P P Mo P P Mo P P Mo P P Mo P P Mo P P Mo P P Mo P P Mo P P Mo P P Mo P P Mo P P Mo P P Mo P P Mo P P Mo P P Mo P P Mo P P Mo P P Mo P P Mo P P Mo P P Mo P P Mo P P Mo P P Mo P P Mo P P Mo P P Mo P P Mo P P Mo P P Mo P", "substrate_atoms": 135, "positions_from_the_learned_potential_A": [[-9.13, -7.82, 7.65], [-11.13, -6.99, 7.51], [-11.04, -4.97, 8.51], [-9.02, -4.94, 9.54], [-12.02, -6.93, 9.6], [-9.09, -8.0, 11.54], [-11.08, -7.0, 11.58], [-11.05, -5.01, 12.56], [-9.05, -4.98, 13.55], [-12.14, -6.95, 13.5], [-9.18, -8.0, 15.43], [-11.17, -6.98, 15.42], [-11.09, -5.11, 16.58], [-9.21, -5.11, 17.6], [-9.1, -7.29, 17.78], [-9.09, -3.8, 7.65], [-11.09, -2.97, 7.51], [-11.01, -0.95, 8.51], [-8.98, -0.92, 9.54], [-11.98, -2.91, 9.6], [-9.05, -3.98, 11.54], [-11.04, -2.98, 11.58], [-11.01, -0.99, 12.56], [-9.03, -1.01, 13.51], [-12.1, -2.98, 13.62], [-9.12, -4.01, 15.56], [-11.13, -3.05, 15.6], [-11.13, -1.1, 16.65], [-9.09, -1.06, 17.42], [-8.11, -2.98, 17.67], [-5.1, -7.82, 7.65], [-7.11, -6.99, 7.51], [-7.02, -4.97, 8.51], [-5.0, -4.94, 9.54], [-8.0, -6.93, 9.6], [-5.07, -8.0, 11.54], [-7.05, -7.0, 11.58], [-7.03, -5.01, 12.56], [-5.02, -4.97, 13.61], [-8.07, -6.98, 13.55], [-5.17, -8.01, 15.53], [-7.16, -7.05, 15.55], [-7.22, -5.2, 16.79], [-5.39, -5.19, 17.95], [-4.2, -7.18, 17.74], [-5.07, -3.8, 7.65], [-7.07, -2.97, 7.51], [-6.98, -0.95, 8.51], [-4.96, -0.92, 9.54], [-7.96, -2.91, 9.6], [-5.03, -3.98, 11.54], [-7.02, -2.98, 11.58], [-6.99, -0.99, 12.56], [-4.97, -1.03, 13.52], [-8.02, -2.99, 13.6], [-5.09, -4.14, 15.8], [-7.08, -3.15, 15.64], [-7.08, -1.08, 16.53], [-5.14, -1.06, 17.49], [-4.25, -3.08, 18.05], [-9.17, -11.84, 7.65], [-11.17, -11.01, 7.51], [-11.08, -8.99, 8.51], [-9.06, -8.97, 9.54], [-12.06, -10.95, 9.6], [-9.13, -12.02, 11.54], [-11.11, -11.02, 11.58], [-11.09, -9.03, 12.56], [-9.08, -9.04, 13.49], [-12.17, -11.03, 13.54], [-5.02, -0.11, 15.49], [-11.21, -11.24, 15.47], [-11.22, -9.12, 16.04], [-9.38, -9.3, 17.17], [-8.29, -11.13, 17.58], [-13.15, -7.82, 7.65], [-3.08, -6.99, 7.51], [-3.0, -4.97, 8.51], [-13.04, -4.94, 9.54], [-3.98, -6.93, 9.6], [-13.11, -8.0, 11.54], [-3.03, -7.0, 11.58], [-3.01, -5.01, 12.56], [-13.1, -4.94, 13.59], [-4.05, -6.96, 13.62], [-13.26, -7.91, 15.38], [-3.15, -6.91, 15.7], [-2.89, -5.12, 17.25], [-12.78, -5.11, 17.87], [-11.38, -8.77, 18.47], [-13.11, -3.8, 7.65], [-3.05, -2.97, 7.51], [-2.96, -0.95, 8.51], [-0.94, -0.92, 9.54], [-3.94, -2.91, 9.6], [-13.07, -3.98, 11.54], [-2.99, -2.98, 11.58], [-2.97, -0.99, 12.56], [-0.98, -0.96, 13.57], [-4.01, -3.02, 13.7], [-13.13, -4.01, 15.78], [-3.09, -3.17, 15.86], [-3.04, -1.14, 16.8], [-1.05, -0.85, 17.7], [-12.24, -2.9, 18.23], [-5.14, -11.84, 7.65], [-7.14, -11.01, 7.51], [-7.06, -8.99, 8.51], [-5.04, -8.97, 9.54], [-8.04, -10.95, 9.6], [-5.11, -12.02, 11.54], [-7.09, -11.02, 11.58], [-7.07, -9.03, 12.56], [-5.07, -9.0, 13.55], [-8.11, -11.03, 13.58], [-1.06, -0.01, 15.62], [-7.18, -11.12, 15.6], [-7.21, -9.05, 16.57], [-5.16, -9.11, 17.42], [-4.0, -10.98, 17.76], [-13.19, -11.84, 7.65], [-15.19, -11.01, 7.51], [-15.1, -8.99, 8.51], [-13.08, -8.97, 9.54], [-4.02, -10.95, 9.6], [-13.15, -12.02, 11.54], [-15.14, -11.02, 11.58], [-15.11, -9.03, 12.56], [-13.14, -9.02, 13.49], [-4.12, -11.02, 13.6], [-9.14, -0.03, 15.47], [-15.24, -11.1, 15.6], [-3.12, -9.04, 16.49], [-13.1, -9.08, 17.14], [-12.31, -11.07, 17.53], [-2.68, -6.97, 30.89], [-2.81, -4.69, 30.44], [-5.0, -3.45, 30.19], [-2.07, -2.32, 30.13], [-4.86, -7.15, 29.81], [-12.48, -5.12, 29.79], [-3.52, -5.48, 28.42], [-3.68, -2.94, 28.11], [-5.02, -7.94, 27.6], [-14.1, -6.7, 27.35], [-5.78, -5.47, 27.33], [-1.36, -3.52, 27.15], [-4.44, -3.87, 25.93], [-3.67, -7.38, 25.58], [-11.97, -6.31, 25.02], [-2.97, -5.08, 24.83], [-12.72, -3.87, 24.79], [-13.39, -7.94, 24.59], [-5.36, -2.27, 23.37], [-4.57, -5.77, 23.01], [-12.87, -4.7, 22.48], [-3.88, -3.47, 22.26], [-1.58, -2.25, 22.24], [-2.22, -6.32, 21.96], [-5.33, -6.69, 20.82], [-5.41, -4.19, 20.42], [-1.67, -3.07, 19.93], [-3.76, -7.85, 19.78], [-13.67, -6.7, 19.66], [-3.11, -4.68, 19.49], [-3.63, -0.94, 30.89], [-7.9, -10.72, 30.44], [-10.08, -9.48, 30.19], [-7.15, -8.35, 30.13], [-5.8, -1.12, 29.81], [-5.5, -11.15, 29.79], [-8.6, -11.52, 28.42], [-8.77, -8.97, 28.11], [-5.96, -1.91, 27.6], [-2.98, -0.67, 27.35], [-10.87, -11.5, 27.33], [-6.44, -9.55, 27.15], [-9.53, -9.91, 25.93], [-4.62, -1.35, 25.58], [-0.85, -0.27, 25.02], [-8.06, -11.11, 24.83], [-5.74, -9.9, 24.79], [-2.27, -1.91, 24.59], [-10.44, -8.3, 23.4], [-9.66, -11.84, 23.02], [-5.9, -10.72, 22.46], [-8.98, -9.52, 22.31], [-6.65, -8.3, 22.27], [-3.16, -0.3, 22.04], [-6.35, -0.61, 20.7], [-10.49, -10.2, 20.57], [-6.78, -9.1, 19.95], [-4.65, -1.9, 19.93], [-2.55, -0.73, 19.7], [-8.21, -10.77, 19.7], [-8.72, -6.97, 30.89], [-8.84, -4.69, 30.44], [-11.03, -3.45, 30.19], [-8.1, -2.32, 30.13], [-10.89, -7.15, 29.81], [-6.45, -5.12, 29.79], [-9.55, -5.48, 28.42], [-9.71, -2.94, 28.11], [-11.05, -7.94, 27.6], [-8.06, -6.7, 27.35], [-11.81, -5.47, 27.33], [-7.39, -3.52, 27.15], [-10.47, -3.87, 25.93], [-9.7, -7.38, 25.58], [-5.94, -6.31, 25.02], [-9.01, -5.08, 24.83], [-6.69, -3.87, 24.79], [-7.35, -7.94, 24.59], [-11.4, -2.25, 23.39], [-10.61, -5.79, 23.04], [-6.82, -4.71, 22.47], [-9.94, -3.46, 22.3], [-7.61, -2.29, 22.2], [-8.26, -6.34, 22.09], [-11.41, -6.66, 20.8], [-11.47, -4.16, 20.56], [-7.68, -3.19, 19.86], [-9.81, -7.87, 19.82], [-7.62, -6.74, 19.89], [-9.19, -4.78, 19.78], [-9.66, -0.94, 30.89], [-13.93, -10.72, 30.44], [-4.05, -9.48, 30.19], [-13.19, -8.35, 30.13], [-11.84, -1.12, 29.81], [-11.54, -11.15, 29.79], [-14.64, -11.52, 28.42], [-14.8, -8.97, 28.11], [-12.0, -1.91, 27.6], [-9.01, -0.67, 27.35], [-4.83, -11.5, 27.33], [-12.48, -9.55, 27.15], [-3.49, -9.91, 25.93], [-10.65, -1.35, 25.58], [-6.89, -0.27, 25.02], [-14.09, -11.11, 24.83], [-11.78, -9.9, 24.79], [-8.3, -1.91, 24.59], [-4.4, -8.29, 23.39], [-15.69, -11.8, 23.01], [-11.92, -10.75, 22.47], [-15.01, -9.49, 22.26], [-12.7, -8.3, 22.23], [-9.24, -0.3, 22.02], [-0.29, -0.6, 20.8], [-4.48, -10.17, 20.52], [-12.9, -9.19, 19.96], [-10.85, -1.93, 19.79], [-8.67, -0.78, 19.72], [-14.39, -10.84, 19.42]], "relaxed_positions_A": [[-9.13, -7.82, 7.65], [-11.13, -6.99, 7.51], [-11.04, -4.97, 8.51], [-9.02, -4.94, 9.54], [-12.02, -6.93, 9.6], [-9.09, -8.0, 11.54], [-11.08, -7.0, 11.58], [-11.05, -5.01, 12.56], [-9.06, -4.98, 13.56], [-12.11, -6.97, 13.53], [-9.1, -7.97, 15.46], [-11.12, -7.02, 15.46], [-11.05, -5.13, 16.59], [-9.15, -5.17, 17.61], [-9.38, -7.32, 17.85], [-9.09, -3.8, 7.65], [-11.09, -2.97, 7.51], [-11.01, -0.95, 8.51], [-8.98, -0.92, 9.54], [-11.98, -2.91, 9.6], [-9.05, -3.98, 11.54], [-11.04, -2.98, 11.58], [-11.01, -0.99, 12.56], [-9.02, -1.0, 13.52], [-12.07, -2.99, 13.63], [-9.11, -4.0, 15.61], [-11.11, -3.04, 15.64], [-11.1, -1.08, 16.69], [-9.02, -0.96, 17.42], [-8.03, -2.83, 17.71], [-5.1, -7.82, 7.65], [-7.11, -6.99, 7.51], [-7.02, -4.97, 8.51], [-5.0, -4.94, 9.54], [-8.0, -6.93, 9.6], [-5.07, -8.0, 11.54], [-7.05, -7.0, 11.58], [-7.03, -5.01, 12.56], [-5.02, -4.97, 13.61], [-8.04, -6.97, 13.55], [-5.08, -7.97, 15.52], [-7.1, -7.01, 15.54], [-7.17, -5.09, 16.74], [-5.33, -5.12, 17.88], [-4.07, -7.16, 17.76], [-5.07, -3.8, 7.65], [-7.07, -2.97, 7.51], [-6.98, -0.95, 8.51], [-4.96, -0.92, 9.54], [-7.96, -2.91, 9.6], [-5.03, -3.98, 11.54], [-7.02, -2.98, 11.58], [-6.99, -0.99, 12.56], [-4.96, -1.03, 13.52], [-8.03, -2.99, 13.61], [-5.05, -4.11, 15.81], [-7.07, -3.12, 15.64], [-7.03, -1.04, 16.43], [-5.12, -1.05, 17.44], [-4.29, -3.04, 18.12], [-9.17, -11.84, 7.65], [-11.17, -11.01, 7.51], [-11.08, -8.99, 8.51], [-9.06, -8.97, 9.54], [-12.06, -10.95, 9.6], [-9.13, -12.02, 11.54], [-11.11, -11.02, 11.58], [-11.09, -9.03, 12.56], [-9.07, -9.03, 13.5], [-12.15, -11.02, 13.54], [-4.96, -0.09, 15.48], [-11.14, -11.14, 15.46], [-11.08, -9.08, 16.36], [-9.12, -9.28, 17.17], [-8.19, -11.14, 17.59], [-13.15, -7.82, 7.65], [-3.08, -6.99, 7.51], [-3.0, -4.97, 8.51], [-13.04, -4.94, 9.54], [-3.98, -6.93, 9.6], [-13.11, -8.0, 11.54], [-3.03, -7.0, 11.58], [-3.01, -5.01, 12.56], [-13.09, -4.96, 13.6], [-4.02, -6.95, 13.61], [-13.15, -7.96, 15.47], [-3.07, -6.93, 15.7], [-2.88, -5.07, 17.28], [-12.76, -5.06, 17.89], [-11.71, -8.45, 18.63], [-13.11, -3.8, 7.65], [-3.05, -2.97, 7.51], [-2.96, -0.95, 8.51], [-0.94, -0.92, 9.54], [-3.94, -2.91, 9.6], [-13.07, -3.98, 11.54], [-2.99, -2.98, 11.58], [-2.97, -0.99, 12.56], [-0.97, -0.98, 13.57], [-3.99, -3.02, 13.7], [-13.09, -4.02, 15.76], [-3.04, -3.16, 15.83], [-3.02, -1.15, 16.83], [-1.02, -0.8, 17.72], [-12.29, -2.86, 18.3], [-5.14, -11.84, 7.65], [-7.14, -11.01, 7.51], [-7.06, -8.99, 8.51], [-5.04, -8.97, 9.54], [-8.04, -10.95, 9.6], [-5.11, -12.02, 11.54], [-7.09, -11.02, 11.58], [-7.07, -9.03, 12.56], [-5.05, -8.99, 13.55], [-8.09, -11.03, 13.58], [-1.02, -0.04, 15.64], [-7.11, -11.13, 15.57], [-7.07, -9.05, 16.51], [-5.09, -9.05, 17.43], [-4.0, -10.94, 17.79], [-13.19, -11.84, 7.65], [-15.19, -11.01, 7.51], [-15.1, -8.99, 8.51], [-13.08, -8.97, 9.54], [-4.02, -10.95, 9.6], [-13.15, -12.02, 11.54], [-15.14, -11.02, 11.58], [-15.11, -9.03, 12.56], [-13.11, -9.01, 13.52], [-4.12, -11.03, 13.6], [-9.1, 0.0, 15.48], [-15.22, -11.09, 15.59], [-3.07, -9.05, 16.51], [-13.09, -9.18, 17.21], [-12.1, -11.08, 17.54], [-2.77, -6.98, 30.92], [-2.9, -4.7, 30.48], [-5.08, -3.46, 30.23], [-2.16, -2.33, 30.17], [-4.95, -7.16, 29.85], [-12.57, -5.13, 29.83], [-3.61, -5.49, 28.45], [-3.77, -2.95, 28.15], [-5.1, -7.95, 27.63], [-14.18, -6.71, 27.39], [-5.87, -5.48, 27.37], [-1.45, -3.53, 27.19], [-4.53, -3.88, 25.97], [-3.76, -7.39, 25.62], [-12.06, -6.32, 25.05], [-3.06, -5.09, 24.87], [-12.81, -3.88, 24.83], [-13.47, -7.95, 24.63], [-5.45, -2.28, 23.42], [-4.66, -5.78, 23.04], [-12.94, -4.73, 22.53], [-3.94, -3.48, 22.32], [-1.64, -2.26, 22.28], [-2.31, -6.32, 22.03], [-5.44, -6.68, 20.8], [-5.48, -4.19, 20.46], [-1.74, -3.07, 20.0], [-3.82, -7.85, 19.82], [-13.74, -6.67, 19.71], [-3.17, -4.66, 19.55], [-3.72, -0.95, 30.92], [-7.98, -10.73, 30.48], [-10.17, -9.49, 30.23], [-7.24, -8.36, 30.17], [-5.89, -1.13, 29.85], [-5.59, -11.16, 29.83], [-8.69, -11.53, 28.45], [-8.85, -8.98, 28.15], [-6.05, -1.92, 27.63], [-3.07, -0.68, 27.39], [-10.95, -11.51, 27.37], [-6.53, -9.56, 27.19], [-9.61, -9.91, 25.97], [-4.7, -1.36, 25.62], [-0.94, -0.28, 25.05], [-8.15, -11.12, 24.87], [-5.83, -9.91, 24.83], [-2.36, -1.92, 24.63], [-10.54, -8.31, 23.44], [-9.76, -11.85, 23.04], [-5.98, -10.73, 22.51], [-9.08, -9.53, 22.34], [-6.73, -8.31, 22.29], [-3.24, -0.31, 22.08], [-6.44, -0.59, 20.7], [-10.67, -10.2, 20.56], [-6.89, -9.1, 19.97], [-4.72, -1.88, 19.98], [-2.6, -0.71, 19.69], [-8.29, -10.77, 19.71], [-8.8, -6.98, 30.92], [-8.93, -4.7, 30.48], [-11.12, -3.46, 30.23], [-8.19, -2.33, 30.17], [-10.98, -7.16, 29.85], [-6.54, -5.13, 29.83], [-9.64, -5.49, 28.45], [-9.8, -2.95, 28.15], [-11.14, -7.95, 27.63], [-8.15, -6.71, 27.39], [-11.9, -5.48, 27.37], [-7.48, -3.53, 27.19], [-10.56, -3.88, 25.97], [-9.79, -7.39, 25.62], [-6.03, -6.32, 25.05], [-9.09, -5.09, 24.87], [-6.78, -3.88, 24.83], [-7.44, -7.95, 24.63], [-11.47, -2.27, 23.44], [-10.71, -5.79, 23.08], [-6.9, -4.72, 22.5], [-10.01, -3.47, 22.35], [-7.67, -2.31, 22.23], [-8.34, -6.35, 22.13], [-11.5, -6.65, 20.82], [-11.57, -4.16, 20.58], [-7.77, -3.17, 19.89], [-9.92, -7.91, 19.92], [-7.73, -6.75, 19.87], [-9.28, -4.75, 19.76], [-9.75, -0.95, 30.92], [-14.02, -10.73, 30.48], [-4.14, -9.49, 30.23], [-13.27, -8.36, 30.17], [-11.92, -1.13, 29.85], [-11.62, -11.16, 29.83], [-14.72, -11.53, 28.45], [-14.89, -8.98, 28.15], [-12.08, -1.92, 27.63], [-9.1, -0.68, 27.39], [-4.92, -11.51, 27.37], [-12.56, -9.56, 27.19], [-3.58, -9.91, 25.97], [-10.74, -1.36, 25.62], [-6.97, -0.28, 25.05], [-14.18, -11.12, 24.87], [-11.86, -9.91, 24.83], [-8.39, -1.92, 24.63], [-4.5, -8.3, 23.43], [-15.79, -11.82, 23.05], [-12.0, -10.77, 22.52], [-15.11, -9.5, 22.31], [-12.79, -8.31, 22.27], [-9.32, -0.32, 22.06], [-0.35, -0.6, 20.82], [-4.6, -10.2, 20.54], [-13.08, -9.21, 20.05], [-10.89, -1.92, 19.83], [-8.69, -0.74, 19.75], [-14.54, -10.84, 19.51]], "largest_force_eV_per_A": 0.045}, "notes_on_the_results": {"warnings": ["The joined cell has rearranged, moving an atom of Ni in Ni₃S₂ by 1.8 Å, and another search could end elsewhere.", "The crystals have begun to react or mix, and the values include that. These atoms have lost at least half of their shortest bonds to their own crystal, and are bonded to the other: 1 Ni of Ni₃S₂ (from Ni to P)."]}, "run_times": ["structure search with the learned potential PET-MAD and D3 (255 atoms): 680 s on 16 vCPUs (AMD EPYC).", "r²SCAN+rVV10 relaxation of a slab in our DFT code, 3 runs (120 to 255 atoms): 181 to 1,222 s each on 16 vCPUs (AMD EPYC, Intel Xeon).", "r²SCAN+rVV10 single point of a slab in our DFT code (255 atoms): 712 s on 60 vCPUs (AMD EPYC).", "r²SCAN+rVV10 single point of a slab in our DFT code, 2 runs (120 to 135 atoms): 131 to 260 s each on 16 vCPUs (AMD EPYC)."]}